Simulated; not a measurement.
{"formula": "NaTlZnCl4", "space_group": "P2_1/m", "property": "refractive index and optical absorption", "method": {"name": "r²SCAN with spin–orbit coupling, by independent particles, with the shift that would give HSE06's gap without the coupling, and without excitons, local fields or phonons", "program": "dft", "known_error": "In our tests it missed 15 measured gaps of compounds of Tl, Pb or Bi by 0.4 eV on average, mostly too low, and eight refractive indices were 4% too high."}, "notes": ["Each transition is smeared by 0.1 eV, which limits how well an onset is placed.", "In our tests on five halides of Tl or Pb, HSE06's gap with the coupling was 0.4 to 1.0 eV narrower than the measured one.", "The remaining notes are on the crystal's structure and ground state.", "Without spin–orbit coupling, the gap in r²SCAN+rVV10 of a halide of Tl or Pb is typically about 10% too narrow.", "With spin–orbit coupling a gap in r²SCAN+rVV10 is usually too narrow, so it needn't be nearer the real one than the gap without."], "values": {"refractive_index_at_long_wavelengths": 1.82, "electronic_permittivity": 3.33, "refractive_index_at_589_nm": 1.87, "refractive_index_at_589_nm_by_polarisation": {"along b": 1.83, "at 8° from a": 1.85, "nearly perpendicular to the ab plane": 1.91}, "birefringence_at_long_wavelengths": 0.066, "birefringence_at_589_nm": 0.075, "abbe_number": 28, "onset_of_direct_absorption_at_1_per_μm_eV": 5.13, "onset_above_band_gap_eV": 0.24, "onset_of_direct_absorption_at_10_per_μm_eV": 5.22, "direct_absorption_at_589_nm_per_μm": 0, "efficiency_of_an_ideal_solar_cell_0.5_μm_thick_by_direct_absorption_percent": 0.0}, "structure": {"cell": {"a": 6.572, "b": 6.839, "c": 8.453, "beta": 108.01}, "sites": [["Na", "2e", 0.2236, 0.25, 0.0569], ["Tl", "2e", 0.2446, 0.25, 0.5606], ["Zn", "2e", 0.7748, 0.25, 0.178], ["Cl", "2e", 0.551, 0.25, 0.9171], ["Cl", "2e", 0.5897, 0.25, 0.3622], ["Cl", "4f", -0.0069, 0.4954, 0.7785]], "relaxed_in": "r²SCAN+rVV10", "starting_structure": "a calculated one from the Alexandria database"}, "ground_state": {"method": "r²SCAN+rVV10", "program": "dft", "energy_above_hull_meV_per_atom": 20, "magnetic_order": "none"}, "notes_on_the_results": {"notes": ["Every transition is moved up by 0.58 eV, which without the coupling would make the least direct gap 5.42 eV, as in HSE06. The coupling narrows r²SCAN's least direct gap by 0.29 eV, to 4.55 eV, which the shift makes 5.13 eV. It narrows r²SCAN's band gap by 0.35 eV, and the same change turns the 5.24 eV in HSE06 into 4.88 eV.", "All polarisations reach 1 per μm together, at 5.13 eV.", "Up to 12 eV, the mean ε₂, smoothed by 0.1 eV, has peaks of 3.0 at 5.6 eV, 4.2 at 7.2 eV, 4.2 at 10.4 eV and 3.6 at 11.3 eV.", "Without the coupling, by the same functional and shift, absorption would reach 1 per μm at 5.42 eV, which is 0.18 eV above its band gap of 5.24 eV; the spread between polarisations would be 0.15 eV; the index at 589 nm would be 1.85; the Abbe number would be 30.5; a film's efficiency would be 0.0%."]}, "run_times": {"this_property": ["r²SCAN single point (14 atoms, 24 k-points): 26 s on 4 vCPUs (Intel Xeon).", "r²SCAN single point (14 atoms, 120 k-points): 12 s on 16 vCPUs (Intel Xeon).", "r²SCAN single point with band energies, 2 runs (14 atoms, 24 k-points): 21 s (bands at 57 k-points) and 51 s (bands at 86 k-points) on 16 vCPUs (Intel Xeon).", "r²SCAN single point with band energies (14 atoms, 24 k-points, bands at 10 k-points): 13 s on 4 vCPUs (Intel Xeon).", "HSE06 single point with band energies (14 atoms, 20 k-points, bands at 8 k-points): 27 s on 16 vCPUs (Intel Xeon).", "r²SCAN+SOC single point with band energies (14 atoms, 24 k-points, with a search for the band edges over many further k-points): 14 s on 16 vCPUs (Intel Xeon).", "r²SCAN+SOC single point with independent-particle optics (14 atoms, 30 k-points, 810-point k-mesh for the optics, 256 bands): 14 min on 16 vCPUs (Intel Xeon).", "r²SCAN single point with independent-particle optics (14 atoms, 30 k-points, 810-point k-mesh for the optics, 128 bands): 69 s on 16 vCPUs (Intel Xeon).", "r²SCAN single point with independent-particle optics (14 atoms, 48 k-points, 24-point k-mesh for the optics, 128 bands, k·p interpolation between the k-points): 79 s on 4 vCPUs (Intel Xeon).", "Together these used 4.7 vCPU-hours."]}}